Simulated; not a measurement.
{"formula": "C10H4Br4N2", "space_group": "P-1", "property": "electric field gradients and quadrupole couplings", "method": {"name": "r²SCAN+rVV10", "program": "dft", "known_error": "In our tests on 74 crystals, 83 quadrupole couplings of various elements lay typically 10% from the measured ones, and within 25% four times in five, though small ones can be far off."}, "notes": ["The gradients are for atoms at rest. Vzz is the tensor's principal value of largest size. A coupling is the size of eQVzz/h, for the isotope's tabulated quadrupole moment Q (Stone, IAEA, INDC(NDS)-0833, 2021). A site's number counts its element's sites in the structure's order.", "Our tests had no ²H, and no ¹⁴N in a molecule. Where water or a CH₃, NH₃ or NH₄ group turns, a measured coupling is an average, and can be far smaller.", "The remaining notes are on the crystal's structure and ground state.", "In a crystal of molecules, the gap in r²SCAN+rVV10 was typically 35 to 45% narrower than by G₀W₀ in our tests."], "caution": "Some of these results are doubtful; see the notes after them.", "values": {"sites": {"C1": {"Vzz_1e21_V_per_m2": 2.49, "asymmetry": 0.5}, "C2": {"Vzz_1e21_V_per_m2": -2.51, "asymmetry": 0.86}, "C3": {"Vzz_1e21_V_per_m2": -2.15, "asymmetry": 0.41}, "C4": {"Vzz_1e21_V_per_m2": 1.31, "asymmetry": 0.28}, "C5": {"Vzz_1e21_V_per_m2": 2.88, "asymmetry": 0.29}, "C6": {"Vzz_1e21_V_per_m2": -2.41, "asymmetry": 0.37}, "C7": {"Vzz_1e21_V_per_m2": -3.48, "asymmetry": 0.25}, "C8": {"Vzz_1e21_V_per_m2": 2.88, "asymmetry": 0.83}, "C9": {"Vzz_1e21_V_per_m2": 2.65, "asymmetry": 0.33}, "C10": {"Vzz_1e21_V_per_m2": 3.07, "asymmetry": 0.75}, "H1": {"Vzz_1e21_V_per_m2": 2.77, "asymmetry": 0.08, "isotope": "2H", "quadrupole_coupling_size_MHz": 0.192, "highest_NQR_line_MHz": 0.148}, "H2": {"Vzz_1e21_V_per_m2": 2.82, "asymmetry": 0.07, "isotope": "2H", "quadrupole_coupling_size_MHz": 0.195, "highest_NQR_line_MHz": 0.149}, "H3": {"Vzz_1e21_V_per_m2": 2.78, "asymmetry": 0.06, "isotope": "2H", "quadrupole_coupling_size_MHz": 0.192, "highest_NQR_line_MHz": 0.147}, "H4": {"Vzz_1e21_V_per_m2": 2.86, "asymmetry": 0.06, "isotope": "2H", "quadrupole_coupling_size_MHz": 0.197, "highest_NQR_line_MHz": 0.151}, "N1": {"Vzz_1e21_V_per_m2": -9.42, "asymmetry": 0.18, "isotope": "14N", "quadrupole_coupling_size_MHz": 4.65, "highest_NQR_line_MHz": 3.7}, "N2": {"Vzz_1e21_V_per_m2": -9.44, "asymmetry": 0.16, "isotope": "14N", "quadrupole_coupling_size_MHz": 4.67, "highest_NQR_line_MHz": 3.69}, "Br1": {"Vzz_1e21_V_per_m2": 74.3, "asymmetry": 0.16, "Vzz_axis": "towards a neighbouring C", "isotope": "79Br", "quadrupole_coupling_size_MHz": 554, "highest_NQR_line_MHz": 278}, "Br2": {"Vzz_1e21_V_per_m2": 75.7, "asymmetry": 0.17, "Vzz_axis": "towards a neighbouring C", "isotope": "79Br", "quadrupole_coupling_size_MHz": 565, "highest_NQR_line_MHz": 284}, "Br3": {"Vzz_1e21_V_per_m2": 76.8, "asymmetry": 0.13, "Vzz_axis": "towards a neighbouring C", "isotope": "79Br", "quadrupole_coupling_size_MHz": 574, "highest_NQR_line_MHz": 288}, "Br4": {"Vzz_1e21_V_per_m2": 79.0, "asymmetry": 0.16, "Vzz_axis": "towards a neighbouring C", "isotope": "79Br", "quadrupole_coupling_size_MHz": 590, "highest_NQR_line_MHz": 296}}}, "structure": {"cell": {"a": 7.388, "b": 7.887, "c": 10.969, "alpha": 96.4, "beta": 105.55, "gamma": 95.65}, "sites": [["C", "2i", 0.0032, 0.2118, 0.2624], ["C", "2i", 0.0268, 0.6343, 0.7867], ["C", "2i", 0.1298, 0.4683, 0.199], ["C", "2i", 0.1524, 0.9025, 0.7156], ["C", "2i", 0.1875, 0.1695, 0.2953], ["C", "2i", 0.188, 0.8937, 0.596], ["C", "2i", 0.2727, 0.028, 0.8098], ["C", "2i", 0.332, 0.2817, 0.2783], ["C", "2i", 0.4118, 0.1363, 0.7826], ["C", "2i", 0.4302, 0.1129, 0.6595], ["H", "2i", 0.2171, 0.0535, 0.3372], ["H", "2i", 0.4774, 0.2542, 0.3039], ["H", "2i", 0.4622, 0.8066, 0.3665], ["H", "2i", 0.5046, 0.2347, 0.855], ["N", "2i", 0.3032, 0.4285, 0.2303], ["N", "2i", 0.3207, 0.9913, 0.5674], ["Br", "2i", 0.0358, 0.7233, 0.4611], ["Br", "2i", 0.0978, 0.6786, 0.1321], ["Br", "2i", 0.2503, 0.0501, 0.978], ["Br", "2i", 0.2719, 0.5682, 0.8254]], "relaxed_in": "r²SCAN+rVV10", "starting_structure": "a measured one from the Crystallography Open Database"}, "ground_state": {"method": "r²SCAN+rVV10", "program": "dft", "energy_above_hull_meV_per_atom": 313, "magnetic_order": "none"}, "notes_on_the_results": {"notes": ["By Löwdin's projections, Br2's p orbital along the axis of Vzz holds 1.19 electrons, and the two across it 1.93 each on average; Br3's p orbital along the axis of Vzz holds 1.18 electrons, and the two across it 1.93 each on average; Br4's p orbital along the axis of Vzz holds 1.16 electrons, and the two across it 1.93 each on average. These counts move charge from anions to cations, so they compare only between sites with like neighbours, and to about 0.03 electron. In our tests such counts followed large changes of a gradient, but not always those of about 10%.", "Where the asymmetry is near 1, Vzz's sign and axis say little."]}, "run_times": {"this_property": ["r²SCAN+rVV10 single point with electric field gradients (40 atoms, 72 k-points): 22 s on 16 vCPUs (AMD EPYC).", "r²SCAN+rVV10 single point (40 atoms, 72 k-points): 28 s on 16 vCPUs (AMD EPYC).", "Together these used 13 vCPU-minutes."]}}